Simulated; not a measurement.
{"formula": "MoSi2O6", "space_group": "C2/c", "property": "magnetic ordering temperature, exchange couplings and magnons", "method": {"name": "r²SCAN+U (U = 2.7 eV on Mo) fit to collinear orders' energies, with a classical Monte Carlo", "program": "The DFT code and UppASD 6.0.2", "known_error": "On oxides and fluorides with a U it was mostly too low, and came within a quarter of the measured ordering temperature for 7 of 9 in our first test but only 1 of 11 in a second, where it gave 0.1 to 2 times the measured one, and it was far too high for a ferromagnetic iodide."}, "notes": ["These values belong to the calculated collinear order, which may well not be the real one, and another order would have others.", "The couplings are from the energies of collinear orders, with the relaxed crystal held. 15 runs were made, in cells of up to 36 atoms. The k-meshes have 24 to 45 points.", "The Curie–Weiss temperature is much rougher than an ordering temperature, and can have the wrong sign where couplings compete.", "A coupling's neighbours are the number of such pairs that an atom of its first site has, on average.", "With the same couplings, quantum spins S would have mean-field and Curie–Weiss temperatures (S + 1)/S times as large as these classical ones.", "With a U the couplings and magnons may still be too strong. Classical spins order too low, which can hide that in the temperature.", "The remaining notes are on the crystal's structure and ground state.", "The gap in r²SCAN+U may be too narrow, but a U on Mo or W can also open a gap in a crystal that is really a metal.", "r²SCAN+U can choose the wrong magnetic order, or give one to a crystal that really has none."], "caution": "The crystal's structure or ground state is in some doubt; see the notes after the results.", "values": {"curie_temperature_K": 17, "mean_field_temperature_K": 35, "curie_weiss_temperature_K": 35, "model_keeps_the_order": true, "magnon_bandwidth_meV": 17, "spin_wave_stiffness_meV_Å2": 17, "exchange_stiffness_pJ_per_m": 0.12, "mean_spins_with_what_they_induce_μB": {"Mo": 2.0}, "chief_couplings": [{"pair": "Mo–Mo", "distance_Å": 3.31, "neighbours": 2, "J_meV": 3.76}, {"pair": "Mo–Mo", "distance_Å": 5.32, "neighbours": 2, "J_meV": 0.54}, {"pair": "Mo–Mo", "distance_Å": 5.37, "neighbours": 2, "J_meV": 0.08}, {"pair": "Mo–Mo", "distance_Å": 6.65, "neighbours": 4, "J_meV": 0.05}, {"pair": "Mo–Mo", "distance_Å": 7.38, "neighbours": 4, "J_meV": 0.01}]}, "structure": {"cell": {"a": 9.721, "b": 9.066, "c": 5.367, "beta": 110.74}, "sites": [["Mo", "4e", 0, 0.107, 0.25], ["Si", "8f", 0.1939, 0.4188, 0.2473], ["O", "8f", 0.1233, 0.0643, 0.6337], ["O", "8f", 0.1399, 0.2508, 0.2092], ["O", "8f", 0.1386, 0.498, 0.4642]], "relaxed_in": "r²SCAN+U (U = 2.7 eV on Mo)", "starting_structure": "a calculated one from the Alexandria database"}, "ground_state": {"method": "r²SCAN+U", "program": "dft", "energy_above_hull_meV_per_atom": 85, "magnetic_order": "ferromagnetic", "kind_of_order_is_decided_in_this_method": false}, "notes_on_the_results": {"notes": ["They are fitted to E = −Σ J e·e over pairs of unit vectors, so a positive J favours parallel spins. There are 6 couplings, out to 7.4 Å, which take in those of longer bonds. Of the couplings, 1 is too small to tell from none, and taken as none. The fit misses the energies by 0.01 meV per spin, where those energies span 8.6 meV per spin.", "All of one atom's couplings add up to: Mo +9.00 meV.", "In the model this order is stable against every small turn, so no spiral, canting or other order lies lower.", "The magnons are from linear spin-wave theory without anisotropy. Their stiffness is the geometric mean of three principal values that run from 12 to 31 meV Å².", "The remaining notes are on the crystal's structure and ground state.", "Started from a learned potential's guess instead, DFT relaxes the crystal into another form, with space group C2/c and 11.98 Å³ per atom, which is 5 meV per atom lower.", "Another structure of this formula, one from the Materials Project in space group C2/c too but with its atoms arranged differently, lies 5 meV per atom below the crystal.", "A U works against bonds between atoms of Mo or W, and favours moments in their place: in our tests with r²SCAN, it removed the pairs of MoO₂'s measured structure, and took the real La₂Mo₂O₇ from 9 to 67 meV per atom above the hull. Here such atoms have moments and lie near enough to bond, so those moments, the structure and any gap may be false, and the crystal may seem more stable than it is."]}, "run_times": {"this_property": ["r²SCAN+U single point, 2 runs (18 atoms, 45 k-points, spin-polarised): 19 to 29 s each on 4 vCPUs (AMD EPYC).", "r²SCAN+U single point, 13 runs (36 atoms, spin-polarised): from 9 s to 15 s (both of those: 24 k-points) on 16 vCPUs (AMD EPYC), summing to 2.5 min.", "UppASD, classical Heisenberg Monte Carlo temperature scan with the model's ground state and spin waves (2 spins and 14 couplings per cell, supercells of some thousands of spins): 27 s on 16 vCPUs (AMD EPYC).", "Together these used 51 vCPU-minutes."]}}